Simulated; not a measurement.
{"formula": "Rb2HgFeBr6", "space_group": "C2/m", "property": "relaxed structure and formation energy", "method": {"name": "r²SCAN+U+rVV10 (U = 2.5 eV on Fe)", "program": "dft", "known_error": "On oxides and halides with a U in our tests, it missed measured formation enthalpies by 0.03 eV per atom and volumes by 2% on average. Its competing phases and elements may have used any of our builds. Put on one zero, their energies agreed within 0.13 meV per atom in nine of ten, but about one magnetic run in fifty ended in another state."}, "notes": ["A learned potential took the relaxation's first steps, and DFT finished it. No distortion of lower symmetry was looked for, except any that an order of spins or orbitals brings, so the crystal may be unstable against one.", "The values with spin–orbit coupling rest on a further run, with no atom moved and the spins started along c. All the others leave it out.", "The hull is built from a list of measured and predicted phases of these elements, in the same method. Most of those were relaxed by a learned potential and then loosely by DFT, which in a few left the potential's cell as it was.", "The energies of the metals with a U, and of O₂, F₂ and Cl₂, each have a shift that is fitted to measured formation enthalpies.", "A label such as Br1 counts that element's sites, in the structure's order.", "The formation energy is relative to bcc Rb, solid Hg, Fe's fitted energy and solid Br₂.", "Our list of phases has no other structure of this formula, so none was compared.", "Its gap is called direct or indirect in the zone of the magnetic cell, which is twice as large as the crystal's primitive cell and folds its bands.", "In our tests on five chlorides and bromides, the gap in r²SCAN with a U was up to 1.5 eV too narrow.", "r²SCAN+U+rVV10 can choose the wrong magnetic order, or give one to a crystal that really has none.", "With a U, an order of the d orbitals can distort a crystal far more than it really does."], "caution": "Some of these results are doubtful; see the notes after them.", "structure": {"cell": {"a": 10.353, "b": 11.232, "c": 7.351, "beta": 133.66}, "sites": [["Rb", "4g", 0, 0.2509, 0], ["Hg", "2c", 0, 0, 0.5], ["Fe", "2d", 0, 0.5, 0.5], ["Br", "4h", 0, 0.2699, 0.5], ["Br", "4i", 0.1876, 0, 0.3791], ["Br", "4i", 0.3146, 0, 0.017]], "relaxed_in": "r²SCAN+U+rVV10 (U = 2.5 eV on Fe)", "before_relaxation": {"source": "a calculated one from the Alexandria database", "space_group": "R-3", "cell": {"a": 7.827, "c": 18.609}, "sites": [["Rb", "6c", 0, 0, 0.2505], ["Hg", "3a", 0, 0, 0], ["Fe", "3b", 0, 0, 0.5], ["Br", "18f", 0.024, 0.4607, 0.2467]]}}, "values": {"formation_energy_eV_per_atom": -1.208, "energy_above_hull_meV_per_atom": 35, "band_gap_eV": 1.29, "gap_is_direct": true, "least_direct_gap_eV": 1.29, "density_g_per_cm3": 4.87, "volume_Å3_per_atom": 30.92, "magnetic_order": "antiferromagnetic", "kind_of_order_is_decided_in_this_method": true, "net_moment_μB_per_formula_unit": 0.0, "formation_energy_with_spin_orbit_eV_per_atom": -1.203, "band_gap_with_spin_orbit_eV": 1.27, "dimensions_of_bonding": 3, "is_polar": false, "nearest_neighbours_Å": {"Fe–Br": 2.58, "Hg–Br": 2.64, "Rb–Br": 3.44}, "neighbours": {"Rb": "12 Br (8 at 3.44 to 3.75 and 4 at 4.24 to 4.33 Å) [distorted RbBr₁₂ cuboctahedron]", "Hg": "6 Br (2 at 2.64, 2 at 2.82 and 2 at 3.03 Å) [HgBr₆ octahedron, uneven bonds]", "Fe": "6 Br (2 at 2.58, 2 at 2.62 and 2 at 2.70 Å) [FeBr₆ octahedron]", "Br1": "1 Fe at 2.58 Å, 1 Hg at 3.03 Å (Fe–Br–Hg 180°) and 4 Rb (2 at 3.68 and 2 at 3.75 Å)", "Br2": "1 Hg at 2.64 Å, 1 Fe at 2.70 Å (Hg–Br–Fe 152°) and 2 Rb at 3.46 Å", "Br3": "1 Fe at 2.62 Å, 1 Hg at 2.82 Å (Fe–Br–Hg 155°) and 4 Rb (2 at 3.44 and 2 at 4.24 Å)"}, "lowest_mixture_of_other_formulas": [{"formula": "RbFeBr3", "space_group": "P6_3/mmc", "share_of_atoms": 0.5, "formation_energy_eV_per_atom": -1.331, "structure_is_by_analogy": true}, {"formula": "RbHgBr3", "space_group": "Pnma", "share_of_atoms": 0.5, "formation_energy_eV_per_atom": -1.157, "structure_is_by_analogy": true}], "energy_above_that_mixture_meV_per_atom": 35}, "notes_on_the_results": {"notes": ["The crystal's relaxation began in space group R-3 with 10 atoms in the primitive cell, and didn't keep that symmetry.", "Through its 6 Br, Hg shares corners with 6 Fe. Through its 6 Br, Fe shares corners with 6 Hg. That count leaves out Rb.", "Occupations of the d shells' natural orbitals, out of 1 for each spin, with U = 2.5 eV on Fe: Fe, majority 1.00 × 3, 0.99 × 2 and minority 0.99, 0.17, 0.08, 0.03 × 2.", "The electrons with a U may settle in several states, and this is the lowest that a search found in this cell. The orbitals with a U have less symmetry than the starting structure, and the atoms were free to follow."]}, "run_times": {"relaxation_and_ground_state": ["The learned potential PET-OMat, first guess at the structure, which DFT may not use (10 atoms): 8 s on 4 vCPUs (AMD EPYC).", "r²SCAN+U+rVV10 single point, 3 runs (10 atoms, 3×3×3 k-mesh, spin-polarised): 83 s to 13 min each on 4 vCPUs (Intel Xeon), summing to 28 min.", "r²SCAN+U+rVV10 search for the lowest filling of the orbitals, 3 runs (spin-polarised, light settings): from 2.3 min (10 atoms, 12 k-points) to 14 min (10 atoms, 2×2×2 k-mesh) on 4 vCPUs (Intel Xeon), summing to 22 min.", "r²SCAN+U+rVV10 single point, 10 runs (10 atoms): from 16 s (3×3×3 k-mesh, light settings) to 68 s (3×3×3 k-mesh, spin-polarised) on 4 vCPUs (Intel Xeon), summing to 8.2 min.", "r²SCAN+U+rVV10 single point, 8 runs (spin-polarised): from 9 s (20 atoms, 8 k-points, light settings) to 22 s (20 atoms, 12 k-points, light settings) on 16 vCPUs (Intel Xeon), summing to 2.3 min.", "r²SCAN+U+rVV10 relaxation, 7 runs (spin-polarised): from 26 s (10 atoms, 3×3×3 k-mesh, 7 steps) to 2.0 min (20 atoms, 90 k-points, 6 steps) on 16 vCPUs (Intel Xeon), summing to 8.6 min.", "r²SCAN+U+rVV10 single point with band energies, 3 runs (20 atoms, spin-polarised): from 19 s (12 k-points, bands at 12 k-points) to 67 s (90 k-points, bands at 72 k-points) on 16 vCPUs, summing to 1.8 min.", "r²SCAN+U+rVV10+SOC single point with band energies (20 atoms, 12 k-points, bands at 12 k-points): 64 s on 16 vCPUs (Intel Xeon).", "Together these used 7.5 vCPU-hours."]}}